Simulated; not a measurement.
{"formula": "AuSb(PO4)2", "space_group": "C2/m", "property": "spin–orbit splittings at the band edges", "method": {"name": "r²SCAN with spin–orbit coupling", "program": "dft", "known_error": "In our tests on 11 semiconductors with no atom heavier than tellurium, r²SCAN's split-off energies were typically 5% under the measured ones (in Carrier and Wei, arXiv:cond-mat/0403409), while its gaps are usually too narrow, and its spin splittings have had only one test against measurement (Sakano et al., arXiv:1205.3005)."}, "notes": ["The bands, and so the gap, were made self-consistent with spin–orbit coupling, with no atom moved.", "The crystal has an inversion, which with time reversal keeps every level twofold, so no band's spins are split.", "Coordinates of k are in the reciprocal axes of the conventional cell.", "The remaining notes are on the crystal's structure and ground state.", "In our tests on compounds of Rh, Ir, Pd, Pt or Au with oxygen or a halogen, the gap in r²SCAN was typically 30 to 50% narrower than HSE06's, which may itself be too wide.", "With spin–orbit coupling a gap in r²SCAN is usually too narrow, so it needn't be nearer the real one than the gap without."], "values": {"r²SCAN_gap_without_the_coupling_eV": 1.98, "r²SCAN_gap_with_the_coupling_eV": 1.69, "valence_top_at": "zone-boundary point k = (0.5, 0.5, −0.5)", "conduction_bottom_at": "Γ", "valence_spin_splitting_meV": 0, "valence_spin_splitting_coefficient_α_eV_Å": 0, "conduction_spin_splitting_meV": 0, "conduction_spin_splitting_coefficient_α_eV_Å": 0}, "structure": {"cell": {"a": 8.319, "b": 5.212, "c": 8.458, "beta": 100.99}, "sites": [["Au", "2a", 0, 0, 0], ["Sb", "2c", 0, 0, 0.5], ["P", "4i", 0.3169, 0, 0.3076], ["O", "4i", 0.2174, 0, 0.4446], ["O", "4i", 0.2245, 0, 0.1393], ["O", "8j", 0.0688, 0.2614, 0.6654]], "relaxed_in": "r²SCAN", "starting_structure": "a calculated one from the Alexandria database"}, "ground_state": {"method": "r²SCAN", "program": "dft", "energy_above_hull_meV_per_atom": 30, "magnetic_order": "none"}, "notes_on_the_results": {"notes": ["Without the coupling, neither edge is a threefold level that lies clear of the other bands, so no split-off energy is given."]}, "run_times": {"this_property": ["r²SCAN+SOC single point with band energies (12 atoms, 63 k-points, with a search for the band edges over many further k-points): 13 s on 16 vCPUs (AMD EPYC)."]}}